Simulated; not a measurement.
{"formula": "Ca2PdIn6", "space_group": "P-3m1", "property": "Bader charges", "method": {"name": "r²SCAN, with Bader's analysis of the density", "program": "our DFT code", "known_error": "In our tests on over 100 crystals, our DFT code's and VASP's mean charges of an element differed by 0.01 e in the median, and by about 0.3 e at most, in perchlorates, where our DFT code's match a calculation with all the electrons."}, "notes": ["A Bader charge is not an oxidation state: in a salt it's usually smaller, and in an alloy it also counts how the atoms share the space.", "Our own script averages the atoms' charges, and gives any maximum of the density on a bond between two like atoms of a non-metal or metalloid to those atoms.", "Electrons between the atoms, as in an electride, count as an atom's unless the density has a maximum there."], "structure": {"cell": {"a": 6.372, "c": 6.361}, "sites": [["Ca", "2d", "1/3", "2/3", 0.1428], ["Pd", "1a", 0, 0, 0], ["In", "6i", 0.1723, 0.8277, 0.6887]], "relaxed_in": "r²SCAN", "starting_structure": "a calculated one from the Alexandria database"}, "values": {"mean_charges_e": {"Ca": 1.36, "Pd": -0.9, "In": -0.3}, "mean_basin_volumes_Å3": {"Ca": 15.7, "Pd": 24.1, "In": 28.0}}, "ground_state": {"method": "r²SCAN", "program": "our DFT code", "energy_above_hull_meV_per_atom": 86, "magnetic_order": "none"}, "run_times": {"this_property": ["Our DFT code, r²SCAN single point with Bader charges (9 atoms, 486 k-points): 29 s on 4 vCPUs (AMD EPYC)."]}}